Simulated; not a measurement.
{"formula": "RbAg2SbCl6", "space_group": "R3", "property": "band gap", "method": {"name": "HSE06, without phonons or spin–orbit coupling, but for the values that name the coupling", "program": "dft", "known_error": "In our tests on 80 compounds of Cu or Ag, HSE06 missed the measured gap by 0.35 eV on average, and was usually too narrow."}, "notes": ["HSE06's band edges were sought on its k-mesh, at points where the ground state's bands lie at or near their edges, and where its own levels pointed to a narrower gap. So a place that symmetry doesn't fix is usually taken from those bands, and is only rough.", "The change that spin–orbit coupling makes to the gap is from HSE06 made self-consistent with it.", "Coordinates of k are in the reciprocal axes of the conventional cell."], "structure": {"cell": {"a": 7.141, "c": 18.728}, "sites": [["Rb", "3a", 0, 0, 0], ["Ag", "3a", 0, 0, 0.2027], ["Ag", "3a", 0, 0, 0.7357], ["Sb", "3a", 0, 0, 0.5347], ["Cl", "9b", 0.0106, 0.3343, 0.7965], ["Cl", "9b", 0.1077, 0.7529, 0.2886]], "relaxed_in": "r²SCAN+rVV10", "starting_structure": "a calculated one from the Alexandria database"}, "values": {"band_gap_eV": 3.93, "gap_type": "indirect", "valence_top_at": "zone-boundary point k = (0, 0.5, 1)", "conduction_bottom_at": "zone-boundary point k = (0, 0, 1.5)", "least_direct_gap_eV": 4.02, "least_direct_gap_at": "near k = (0, 0, 0.28)", "band_gap_with_spin_orbit_eV": 3.75, "least_direct_gap_with_spin_orbit_eV": 3.82}, "ground_state": {"method": "r²SCAN+rVV10", "program": "dft", "energy_above_hull_meV_per_atom": 48, "band_gap_eV": 2.97, "band_gap_with_spin_orbit_eV": 2.8, "magnetic_order": "none"}, "run_times": {"this_property": ["HSE06 single point with band energies, 2 runs (10 atoms): 25 s (16 k-points, bands at 4 k-points) and 43 s (50 k-points, bands at 3 k-points) on 16 vCPUs (Intel Xeon).", "HSE06+SOC single point with band energies (10 atoms, 16 k-points, bands at 4 k-points): 1.8 min on 16 vCPUs (AMD EPYC).", "Together these used 47 vCPU-minutes."]}}